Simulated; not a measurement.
{"formula": "RbScCr2O8", "space_group": "P-3m1", "property": "refractive index and optical absorption", "method": {"name": "r²SCAN by independent particles, moved to HSE06's gap, without excitons, local fields, phonons or spin–orbit coupling", "program": "dft", "known_error": "In our tests on 54 crystals with direct gaps over 1.2 eV, it missed the refractive index measured below the gap by 3% on average, while Abbe numbers were about a quarter too high, and absorption near the edge was often only half the measured."}, "notes": ["The chromate ion also absorbs light below this gap, by an excitation within the ion, so the gap is no edge of absorption. The onsets and the Abbe number are then too high, and the index too low.", "The onsets share the error of HSE06's gap. We have no test on chromates, and in our tests on 35 oxides of other early transition metals with wide gaps, HSE06 lay 1.0 eV above the measured edge of absorption on average.", "The remaining notes are on the crystal's structure and ground state.", "In a chromate or an alkali metal's vanadate, the gap in r²SCAN can be too wide, as four were by 15 to 23% in our tests."], "values": {"refractive_index_at_long_wavelengths": 1.95, "electronic_permittivity": 3.8, "refractive_index_at_589_nm": 2.03, "refractive_index_at_589_nm_by_polarisation": {"across c": 2.03, "along c": 2.04}, "birefringence_at_long_wavelengths": 0.017, "birefringence_at_589_nm": 0.009, "abbe_number": 15, "onset_of_direct_absorption_at_1_per_μm_eV": 3.93, "onset_above_band_gap_eV": 0.22, "onset_of_direct_absorption_at_10_per_μm_eV": 4.02, "direct_absorption_at_589_nm_per_μm": 0, "efficiency_of_an_ideal_solar_cell_0.5_μm_thick_by_direct_absorption_percent": 0.1}, "structure": {"cell": {"a": 5.569, "c": 7.638}, "sites": [["Rb", "1a", 0, 0, 0], ["Sc", "1b", 0, 0, 0.5], ["Cr", "2d", "1/3", "2/3", 0.2643], ["O", "2d", "1/3", "2/3", 0.0555], ["O", "6i", 0.1713, 0.8287, 0.3342]], "relaxed_in": "r²SCAN", "starting_structure": "a calculated one from the Materials Cloud three-dimensional crystals database, as copied in the data set Massive Atomic Diversity"}, "ground_state": {"method": "r²SCAN", "program": "dft", "energy_above_hull_meV_per_atom": 0, "magnetic_order": "none"}, "notes_on_the_results": {"notes": ["Every transition is moved up by 1.06 eV, which makes the least direct gap 3.70 eV, as in HSE06. That is also its band gap.", "The transition across r²SCAN's least direct gap, at Γ, is forbidden or nearly so: its Kane energy 2|p|²/m is under 0.01 eV. The first transition at that point whose mean Kane energy is 1 eV or more lies 0.26 eV higher.", "The polarisations' onsets lie close together: their spread, from where one reaches 1 per μm to where all do, is 0.04 eV.", "Up to 11 eV, the mean ε₂, smoothed, has 6 peaks, of which the lowest in energy and the most prominent are 7.1 at 4.5 eV, 5.3 at 6.1 eV, 4.4 at 7.7 eV and 3.7 at 9.4 eV."]}, "run_times": {"this_property": ["HSE06 single point with band energies (12 atoms, 48 k-points, bands at 4 k-points): 21 s on 16 vCPUs (AMD EPYC).", "r²SCAN single point with independent-particle optics, 2 runs (12 atoms, 100 k-points): 12 s (1 k-point for the optics, 36 empty bands) and 5.4 min (57 empty bands) on 4 vCPUs (AMD EPYC).", "Together these used 28 vCPU-minutes."]}}